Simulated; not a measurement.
{"formula": "LiTlNpBr5", "space_group": "C2/c", "property": "orbital make-up of the electronic states", "method": {"name": "r²SCAN+U (U = 1 eV on Np), with Löwdin's projections of the states", "program": "dft", "known_error": "We haven't tested it with a U on an f shell, and without a U another choice of orbitals often changes a share by 10 to 60% of itself, and typically moves a centre by 0.1 eV, or by 0.3 for an early metal's d and 0.7 for a metal's p."}, "notes": ["The DFT code projects the states on free atoms' orbitals, made orthogonal by Löwdin's method, and our own script averages over energy, so counts and shares are approximate.", "A shell's centre is the mean energy of the middle 80% of its filled states, over all its element's atoms, and its marks are the means around their 10% and 90% points. Its count includes its share of the bonds, so a formally empty shell has one too.", "Energies are from the valence-band top, and states are counted down to −12 eV, or −17 for Tl 6s, Tl 6p, Np 6d and Br 4p. A shell may have gaps between its marks, so its centre is a mean and needn't be a level. Weight in a distant band can pull a mark far out, and the centre too.", "The U lowers the filled states of the shell that it acts on and raises the empty ones, so these figures depend on its size.", "In reality the 5f states of Np are much changed by spin–orbit coupling and by correlation, which are left out, so their figures are only a rough guide.", "The shares of the highest filled and the lowest empty state are means over any states that are degenerate with them. Those within 0.3 eV can differ, since a flatter band nearby can outweigh that state.", "The rest of the states lies in shells that aren't named, such as most elements' outer s, or in no orbital, as between the atoms. Most metals' empty p shells aren't projected on, so their neighbours' counts and shares take in part of that weight.", "The d shell of Np is wide enough to take in part of the neighbours' states, so its weight in the filled states can be too high.", "These states are calculated without spin–orbit coupling, which would split Br 4p and Tl 6p.", "The remaining notes are on the crystal's structure and ground state.", "The ground state's moments on neptunium are the spins alone, without the orbital moments that spin–orbit coupling brings. The real moments on neptunium, and their order, may be quite different, or they may vanish.", "With spin–orbit coupling a gap in r²SCAN+U is usually too narrow, so it needn't be nearer the real one than the gap without.", "r²SCAN+U can choose the wrong magnetic order, or give one to a crystal that really has none."], "caution": "The crystal's structure or ground state is in some doubt; see the notes after the results.", "values": {"filled_shells": {"Tl 6s": {"electrons_per_atom": 2.0, "centre_eV": -4.22, "lower_mark_eV": -5.0, "upper_mark_eV": -1.4}, "Tl 6p": {"electrons_per_atom": 0.7, "centre_eV": null, "lower_mark_eV": null, "upper_mark_eV": -1.9}, "Np 6d": {"electrons_per_atom": 1.7, "centre_eV": null, "lower_mark_eV": null, "upper_mark_eV": -2.0}, "Np 5f": {"electrons_per_atom": 4.2, "centre_eV": -0.43, "lower_mark_eV": -1.9, "upper_mark_eV": -0.1}, "Br 4p": {"electrons_per_atom": 5.4, "centre_eV": -2.4, "lower_mark_eV": -3.5, "upper_mark_eV": -1.6}}, "shares_within_0.3_eV_of_the_valence_band_top_percent": {"Np 5f": 83, "Br 4p": 15, "Tl 6s": 1, "the rest": 1}, "shares_within_0.3_eV_of_the_conduction_band_bottom_percent": {"Np 5f": 94, "Br 4p": 2, "Np 6d": 2, "Tl 6p": 1, "the rest": 1}, "shares_of_the_highest_filled_state_percent": {"Np 5f": 79, "Br 4p": 20}, "shares_of_the_lowest_empty_state_percent": {"Np 5f": 96, "Br 4p": 1, "the rest": 3}, "other_spins_edge_below_the_valence_band_top_eV": 1.15, "other_spins_edge_above_the_conduction_band_bottom_eV": 0.53, "top_and_bottom_have_opposite_spins": false}, "structure": {"cell": {"a": 9.296, "b": 12.735, "c": 10.494, "beta": 112.56}, "sites": [["Li", "4e", 0, 0.3119, 0.25], ["Tl", "4e", 0, 0.635, 0.25], ["Np", "4a", 0, 0, 0], ["Br", "4e", 0, 0.9012, 0.25], ["Br", "8f", 0.1267, 0.2001, 0.1239], ["Br", "8f", 0.1816, 0.4322, 0.4423]], "relaxed_in": "r²SCAN+U (U = 1 eV on Np)", "starting_structure": "a calculated one from the Alexandria database"}, "ground_state": {"method": "r²SCAN+U", "program": "dft", "energy_above_hull_meV_per_atom": 51, "magnetic_order": "ferromagnetic", "kind_of_order_is_decided_in_this_method": false}, "notes_on_the_results": {"notes": ["Part of Tl 6p lies far down, among the s bands, which pull its lower mark down to −14.5 eV, and can pull its centre too, which comes out at −4.37 eV, so neither is given as a value.", "Part of Np 6d lies far down, among the s bands, which pull its lower mark down to −14.6 eV, and can pull its centre too, which comes out at −4.51 eV, so neither is given as a value.", "The remaining notes are on the crystal's structure and ground state.", "The magnetic order is undecided, since the lowest states are too close to rank with confidence.", "The electrons with a U may settle in several states, and this is the lowest that a search found in this cell."]}, "run_times": {"this_property": ["r²SCAN+U single point with density of states (16 atoms, 48 k-points, 384-point k-mesh for the density of states, spin-polarised): 3.9 min on 16 vCPUs (Intel Xeon)."]}}